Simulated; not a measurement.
{"formula": "GaPSe4", "space_group": "P-42c", "property": "spin–orbit splittings at the band edges", "method": {"name": "r²SCAN with spin–orbit coupling", "program": "dft", "known_error": "In our tests on 11 semiconductors with no atom heavier than tellurium, r²SCAN's split-off energies were typically 5% under the measured ones (in Carrier and Wei, arXiv:cond-mat/0403409), while its gaps are usually too narrow, and its spin splittings have had only one test against measurement (Sakano et al., arXiv:1205.3005)."}, "notes": ["The bands, and so the gap, were made self-consistent with spin–orbit coupling, with no atom moved.", "The remaining notes are on the crystal's structure and ground state.", "The gap in r²SCAN+rVV10 is typically 20 to 30% too narrow, by our tests."], "structure": {"cell": {"a": 6.111, "c": 8.85}, "sites": [["Ga", "2a", 0, 0, 0.25], ["P", "2b", 0.5, 0, 0.25], ["Se", "8n", 0.202, 0.2717, 0.6102]], "relaxed_in": "r²SCAN+rVV10", "starting_structure": "a calculated one, made by putting other elements into a structure from the Materials Project or the Crystallography Open Database and relaxing it with the learned potential PET-OMat"}, "values": {"r²SCAN_gap_without_the_coupling_eV": 1.7, "r²SCAN_gap_with_the_coupling_eV": 1.7, "valence_top_at": "M", "conduction_bottom_at": "Γ", "valence_spin_splitting_meV": 0, "valence_spin_splitting_coefficient_α_eV_Å": "under 0.05", "conduction_spin_splitting_meV": 0, "conduction_spin_splitting_coefficient_α_eV_Å": "under 0.05"}, "ground_state": {"method": "r²SCAN+rVV10", "program": "dft", "energy_above_hull_meV_per_atom": 13, "magnetic_order": "none"}, "notes_on_the_results": {"notes": ["Without the coupling, neither edge is a threefold level that lies clear of the other bands, so no split-off energy is given.", "Spins at the valence edge: the band's two branches lie within 1 meV of each other. Near M they have no splitting that is linear in k, or one with a coefficient under 0.05 eV Å. The fit gives about 0.024, which is too small to be resolved here.", "Spins at the conduction edge: the band's two branches lie within 1 meV of each other. Near Γ they have no splitting that is linear in k, or one with a coefficient under 0.05 eV Å. The fit gives about 0.007, which is too small to be resolved here.", "The remaining notes are on the crystal's structure and ground state.", "The crystal lies 13 meV per atom above another structure of this formula, one built by analogy with a form of GaPS₄, in space group P2_1/c."]}, "run_times": {"this_property": ["r²SCAN single point, 2 runs (12 atoms): 12 s (36 k-points) and 20 s (108 k-points) on 4 vCPUs (AMD EPYC).", "r²SCAN single point with band energies, 2 runs (12 atoms, 36 k-points): 19 s (bands at 12 k-points) and 22 s (bands at 42 k-points) on 4 vCPUs (AMD EPYC).", "r²SCAN+SOC single point with band energies (12 atoms, 36 k-points, with a search for the band edges over many further k-points): 48 s on 16 vCPUs (AMD EPYC).", "Together these used 18 vCPU-minutes."]}}